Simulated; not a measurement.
{"conductor": "Cu (fcc)", "grain_boundary": "asymmetric 52.2° boundary (3 -4 0)/(2 -11 10) (Σ75)", "guest": "N", "series": ["One N atom in each repeat of the asymmetric 52.2° boundary (3 -4 0)/(2 -11 10) (Σ75) of Cu (fcc)"], "method_of_the_energies": "Plane-wave PAW DFT in our DFT code, at 0 K, without vibrations or spin–orbit coupling. The periodic cell has 251 atoms, and two boundaries about 15 Å apart, which an inversion makes alike. r²SCAN relaxed its atoms (to 0.015 eV/Å, on a coarser mesh, and without the program's test for saddles) and its third vector. The energies are single points on a mesh of 20 k-points in the whole zone, in a single layer along the normal, with a Gaussian smearing of 0.15 eV extrapolated to none, and with the search for lower electronic states on. Those in PBEsol and RPBE are on r²SCAN's structures, scaled evenly to each method's own bulk volume. The plane waves fade out smoothly around 540 eV in r²SCAN, 510 eV in PBEsol and 510 eV in RPBE. The segregation energy is the cost of moving the guest to the boundary from the perfect crystal, so a negative one favours the boundary. In the perfect crystal the guest has the lowest of 3 forms that r²SCAN relaxed, in holes that a learned potential proposed or in an atom's place. That cell is fixed, and has 144 sites and 78 k-points. Any of the host's atoms that are gained or lost count at the bulk's energy. The clean boundary has the same cutoffs and k-points.", "method_of_the_resistance": "Landauer transmission at zero bias between two semi-infinite perfect crystals, from plane-wave PAW DFT in our DFT code, in r²SCAN, PBEsol and LAK (the meta-GGA of Lebeda, Aschebrock and Kümmel), all on one structure. The junction's potential comes from a slab of 379 atoms, with about 15 Å or more of each crystal, k-points that span 38 Å or more, a Gaussian smearing of 0.1 eV and no search for lower electronic states. Each crystal's potential comes from a bulk run of its own. The plane waves fade out smoothly around 540 eV in r²SCAN, 510 eV in PBEsol and 570 eV in LAK. The conductance per area, G, is averaged over the electrons' energies at 300 K, with the atoms at rest, and is summed over 62 inequivalent k-points in r²SCAN, on a fixed mesh of 12×10. With G₁ and G₂ the perfect crystals' ballistic conductances, the specific resistance is 1/G − (1/G₁ + 1/G₂)/2, a formula that takes the arriving electrons' directions to be randomised. 1 fΩ m² is 10⁻¹⁵ Ω m². The junction is one boundary of the periodic cell, cut midway to the next on each side, and not relaxed again. The program's second, refined self-consistent run was left out.", "structure_found_by": "The clean boundary is the lowest that r²SCAN relaxed after a search on learned potentials. The learned potential PET-MAD relaxed one N atom in each of 176 of the boundary's holes, which gave 90 unlike sites that lie within 4 Å of its plane and beside a disturbed atom. This series takes that potential's three lowest, and others spread evenly over its ranks. This one was number 64 from the lowest, and r²SCAN relaxed it, with no annealing. The guests repeat with the cell.", "tests": "For three lone O and C atoms at such boundaries in Ru and Cu, finer meshes at the boundary changed the segregation energy by at most 0.025 eV (2.5%). A finer sum over k-points, with 15 Å of each crystal in place of 11, changed the added resistance by at most 3% of itself. Thicker grains weren't tested with a guest. Without one, grains about 1.7 times as thick changed the resistance by 7% in MoSi2, by 4% in Cu and by under 2% in seven other conductors. On 15 ordered grain boundaries in 11 conductors, 25 Å of each crystal in the slab changed the resistance by at most 0.5%. As a second code, SIESTA with TBtrans repeated 21 of our smaller general boundaries and faults in PBEsol, on the same structures and by the same formula. Of those, 9 had guests, and all were drawn at random. Our DFT code's whole resistance differed from SIESTA's by a median 0.9%, and by at most 19%.", "lab_check": "We found no usable measurement of what a known amount of an impurity adds to a boundary's resistance. On elemental metals' clean boundaries this method missed its lab check, as in earlier studies, since real polycrystals resisted up to several times as much. These energies haven't been compared with measurements.", "geometry": {"chosen": "At random, from the boundaries with unlike planes on the two sides that fit a small periodic cell, are turned by over 15° and lie over 10° from a symmetric one, leaving out those near Σ3 to Σ11. It stands for a general boundary, but isn't a draw from a real film's.", "lower grain": {"plane": "(3 -4 0)", "along_x": "[4 3 1]"}, "upper grain": {"plane": "(2 -11 10)", "along_x": "[5 0 -1]"}, "disorientation_deg": 52.2, "that_smallest_equivalent_rotation's_axis_from_the_boundary's_normal_deg": 90, "sigma": 75, "largest_strain_of_either_grain_in_the_plane_percent": 0.0, "r²SCAN_lattice_constants_A": [3.576, 3.576, 3.576]}, "guests_per_nm2": 1.04, "segregation_energy_eV": {"r²SCAN": -0.28, "PBEsol": -0.26, "RPBE": -0.21}, "resistance": {"r²SCAN": {"specific_resistance_fOhm_m2": 0.342, "conductance_per_fOhm_m2": 0.8344, "perfect_crystal's_ballistic_conductance_per_fOhm_m2": 1.17, "percent_of_channels_reflected": 28.6, "percent_that_must_reflect_for_want_of_a_channel_at_the_same_wavevector_of_this_cell": 3.0, "change_in_the_resistance_on_every_other_k_point_percent": 0.6}, "PBEsol": {"specific_resistance_fOhm_m2": 0.34, "conductance_per_fOhm_m2": 0.8365, "perfect_crystal's_ballistic_conductance_per_fOhm_m2": 1.17, "percent_of_channels_reflected": 28.4, "percent_that_must_reflect_for_want_of_a_channel_at_the_same_wavevector_of_this_cell": 3.0, "change_in_the_resistance_on_every_other_k_point_percent": 0.6}, "LAK": {"specific_resistance_fOhm_m2": 0.35, "conductance_per_fOhm_m2": 0.8284, "perfect_crystal's_ballistic_conductance_per_fOhm_m2": 1.17, "percent_of_channels_reflected": 29.0, "percent_that_must_reflect_for_want_of_a_channel_at_the_same_wavevector_of_this_cell": 3.0, "change_in_the_resistance_on_every_other_k_point_percent": 0.4}}, "its_range_across_methods_as_percent_of_their_mean": 2.8, "resistivity_that_one_such_boundary_across_a_line_every_10_nm_would_add_uOhm_cm": {"r²SCAN": 3.42, "PBEsol": 3.4, "LAK": 3.5}, "the_clean_boundary": {"r²SCAN_energy_J_m2": 0.93, "specific_resistance_fOhm_m2": {"r²SCAN": 0.196, "PBEsol": 0.195, "LAK": 0.202}}, "added_resistance": {"fOhm_m2": {"r²SCAN": 0.146, "PBEsol": 0.145, "LAK": 0.148}, "as_percent_of_the_clean": {"r²SCAN": 74.7, "PBEsol": 74.2, "LAK": 73.3}, "agreement": "Every method has the resistance rise.", "fOhm_m2_on_every_other_k_point": {"r²SCAN": 0.146, "PBEsol": 0.144, "LAK": 0.148}}, "the_boundary": {"about": "In r²SCAN, against the perfect crystal with as many atoms. An atom is disturbed if its dozen or so nearest neighbours lie, as a root mean square, over 0.25 Å from their places on either side. Those counts, the distances and the holes are of the host's atoms alone. A guest's neighbours reach to 1.25 times its shortest bond to another element, allowing for the atoms' sizes.", "guests": [{"height_over_the_boundary's_plane_A": -2.6, "neighbours_A": [["Cu", 1.9], ["Cu", 1.91], ["Cu", 1.91], ["Cu", 1.93], ["Cu", 1.94], ["Cu", 2.05]], "Voronoi_volume_A3": 7.4, "Bader_charge_e": -1.25}], "the_guest_in_the_bulk": {"sort": "an added atom", "neighbours_A": [["Cu", 1.91], ["Cu", 1.91], ["Cu", 1.91], ["Cu", 1.91], ["Cu", 1.92], ["Cu", 1.92]], "Voronoi_volume_A3": 7.0, "Bader_charge_e": -1.26}, "farthest_that_a_host_atom_moved_A": 0.37, "with_the_guests": {"repeat's_area_A2": 95.9, "excess_volume_A3_per_A2": 0.28, "disturbed_atoms_per_nm2": 40.7, "thickness_of_their_layer_A": 6.0, "change_in_pairs_within_3.05_A_per_nm2": {"Cu–Cu": -15.6}, "shortest_distances_A": {"Cu–Cu": {"here": 2.29, "in_the_bulk": 2.53}}, "roomiest_hole's_distance_to_its_atoms_A": {"here": 1.94, "in_the_bulk": 1.79}}, "clean": {"repeat's_area_A2": 95.9, "excess_volume_A3_per_A2": 0.21, "disturbed_atoms_per_nm2": 38.6, "thickness_of_their_layer_A": 5.9, "change_in_pairs_within_3.05_A_per_nm2": {"Cu–Cu": -10.4}, "shortest_distances_A": {"Cu–Cu": {"here": 2.29, "in_the_bulk": 2.53}}, "roomiest_hole's_distance_to_its_atoms_A": {"here": 2.0, "in_the_bulk": 1.79}}}, "structure": {"repeat_in_the_plane_A": [[9.1162, 0.0, 0.0], [2.1037, 10.5187, 0.0]], "lower_crystal": {"fills_the_heights_below_A": -0.179, "vectors_A": [[0.7012, 3.5062, 0.0], [-8.415, 3.5062, 0.0], [-2.4544, 0.4909, 0.3576]], "atoms_A": [["Cu", 0.0, 0.0, 0.0]]}, "atoms_between_A": [["Cu", 0.695, 3.494, -0.015], ["Cu", 0.0, 0.0, 0.0], ["Cu", 1.409, 7.025, 0.015], ["Cu", 8.065, 7.506, 0.351], ["Cu", 6.656, 0.492, 0.362], ["Cu", 7.365, 3.994, 0.364], ["Cu", 5.608, 7.993, 0.705], ["Cu", 4.207, 0.981, 0.715], ["Cu", 4.911, 4.489, 0.721], ["Cu", 2.452, 4.987, 1.054], ["Cu", 1.751, 1.456, 1.061], ["Cu", 3.16, 8.491, 1.081], ["Cu", 8.405, 1.956, 1.423], ["Cu", 9.127, 5.478, 1.429], ["Cu", 9.813, 8.978, 1.449], ["Cu", 6.662, 5.965, 1.778], ["Cu", 7.351, 9.461, 1.793], ["Cu", 5.955, 2.462, 1.797], ["Cu", 4.201, 6.459, 2.127], ["Cu", 3.503, 2.949, 2.143], ["Cu", 4.902, 9.942, 2.153], ["Cu", 1.045, 3.434, 2.454], ["Cu", 2.435, 10.437, 2.509], ["Cu", 1.756, 6.959, 2.528], ["Cu", 8.403, 7.421, 2.845], ["Cu", 7.725, 3.953, 2.857], ["Cu", 6.986, 0.421, 2.871], ["Cu", 4.538, 0.91, 3.214], ["Cu", 5.93, 7.906, 3.216], ["Cu", 5.268, 4.445, 3.23], ["Cu", 2.799, 4.923, 3.528], ["Cu", 2.099, 1.387, 3.542], ["Cu", 3.483, 8.408, 3.608], ["Cu", 8.734, 1.905, 3.906], ["Cu", 9.5, 5.405, 3.933], ["Cu", 10.158, 8.885, 3.975], ["Cu", 6.319, 2.448, 4.277], ["Cu", 7.008, 5.909, 4.3], ["Cu", 7.601, 9.363, 4.305], ["Cu", 4.515, 6.383, 4.63], ["Cu", 3.893, 2.909, 4.64], ["Cu", 5.213, 9.84, 4.691], ["Cu", 1.382, 3.345, 4.884], ["Cu", 2.785, 10.385, 4.983], ["Cu", 2.13, 6.886, 5.126], ["Cu", 8.771, 7.209, 5.383], ["Cu", 8.098, 3.971, 5.384], ["Cu", 7.306, 0.41, 5.418], ["N", 8.98, 9.081, 5.638], ["Cu", 4.857, 0.887, 5.662], ["Cu", 6.172, 7.743, 5.805], ["Cu", 5.697, 4.486, 5.808], ["Cu", 3.103, 4.773, 5.967], ["Cu", 2.506, 1.334, 5.995], ["Cu", 3.809, 8.369, 6.235], ["Cu", 9.03, 1.822, 6.363], ["Cu", 9.876, 5.328, 6.541], ["Cu", 6.664, 2.381, 6.679], ["Cu", 10.546, 8.96, 6.724], ["Cu", 4.588, 6.223, 7.13], ["Cu", 7.553, 6.109, 7.174], ["Cu", 7.85, 8.878, 7.188], ["Cu", 1.637, 3.136, 7.249], ["Cu", 4.365, 3.003, 7.265], ["Cu", 5.562, 9.842, 7.271], ["Cu", 3.2, 10.459, 7.397], ["Cu", 2.313, 6.994, 7.796], ["Cu", 8.31, 3.794, 7.843], ["Cu", 5.409, 0.646, 7.949], ["Cu", 7.883, 0.502, 8.224], ["Cu", 5.954, 7.701, 8.382], ["Cu", 2.84, 4.728, 8.383], ["Cu", 2.991, 1.472, 8.505], ["Cu", 6.03, 4.867, 8.558], ["Cu", 9.39, 8.038, 8.833], ["Cu", 9.66, 5.559, 9.022], ["Cu", 6.482, 2.521, 9.027], ["Cu", 3.703, 8.704, 9.104], ["Cu", 0.937, 3.114, 9.477], ["Cu", 4.178, 6.267, 9.584], ["Cu", 1.07, 0.648, 9.586], ["Cu", 7.334, 9.274, 9.681], ["Cu", 4.358, 3.569, 9.827], ["Cu", 7.556, 6.624, 9.87], ["Cu", 4.769, 1.168, 10.127], ["Cu", 7.893, 4.174, 10.251], ["Cu", 10.623, 9.634, 10.28], ["Cu", 1.986, 7.162, 10.375], ["Cu", 8.227, 1.689, 10.454], ["Cu", 5.096, 10.191, 10.742], ["Cu", 2.324, 4.711, 10.761], ["Cu", 5.53, 7.775, 10.877], ["Cu", 2.633, 2.162, 10.942], ["Cu", 5.808, 5.206, 11.12], ["Cu", 8.938, 8.185, 11.336], ["Cu", 6.549, 0.191, 11.38], ["Cu", 6.155, 2.735, 11.441], ["Cu", 9.308, 5.726, 11.563], ["Cu", 3.363, 8.743, 11.773], ["Cu", 9.649, 3.24, 11.877], ["Cu", 0.867, 0.716, 11.958], ["Cu", 3.733, 6.269, 12.048], ["Cu", 6.874, 9.288, 12.3], ["Cu", 4.044, 3.758, 12.317], ["Cu", 7.207, 6.759, 12.462], ["Cu", 4.395, 1.251, 12.472], ["Cu", 7.555, 4.281, 12.76], ["Cu", 10.365, 9.743, 12.841], ["Cu", 1.612, 7.273, 12.918], ["Cu", 7.901, 1.766, 12.926], ["Cu", 1.942, 4.792, 13.218], ["Cu", 4.757, 10.284, 13.336], ["Cu", 5.127, 7.806, 13.396], ["Cu", 2.286, 2.289, 13.409], ["Cu", 5.458, 5.304, 13.648], ["Cu", 8.61, 8.302, 13.863], ["Cu", 6.168, 0.292, 13.881], ["Cu", 5.797, 2.807, 13.891], ["Cu", 8.96, 5.819, 14.087], ["Cu", 3.018, 8.822, 14.339], ["Cu", 9.297, 3.317, 14.349], ["Cu", 0.542, 0.81, 14.406], ["Cu", 3.364, 6.331, 14.543], ["Cu", 3.693, 3.836, 14.813], ["Cu", 6.516, 9.35, 14.832], ["Cu", 4.044, 1.339, 14.913], ["Cu", 6.866, 6.844, 14.99]], "upper_crystal": {"fills_the_heights_above_A": 15.124, "vectors_A": [[9.1162, 0.0, 0.0], [2.1037, 10.5187, 0.0], [0.3506, -2.5011, 0.1192]], "atoms_A": [["Cu", 6.859, 6.848, 15.064]]}}, "run_times": ["relaxations of the guest in the boundary's holes, on the learned potential PET-MAD (251 atoms): 822 s on 32 vCPUs (Intel Xeon).", "r²SCAN relaxation of the boundary with its guest, in our DFT code (251 atoms): 784 s on 16 vCPUs (Intel Xeon Platinum 8488C).", "r²SCAN single points of the grains' perfect crystals, in our DFT code, 2 runs (1 atoms): 8 to 14 s each on one H200.", "r²SCAN relaxation of the clean boundary, in our DFT code (249 atoms): 11 s on one H200.", "relaxations of the guest in the perfect crystal's holes, on the learned potential PET-MAD (145 atoms): 113 s on 32 vCPUs (AMD EPYC).", "r²SCAN relaxation of the guest in the perfect crystal, in our DFT code, 3 runs (144 to 145 atoms): 12 to 23 s each on one H200.", "r²SCAN single point of the perfect supercell, in our DFT code (144 atoms): 45 s on 16 vCPUs (AMD EPYC).", "r²SCAN single point of the guest in the perfect crystal, in our DFT code (145 atoms): 91 s on one H200.", "r²SCAN single point of the perfect supercell, in our DFT code (144 atoms): 127 s on one H200.", "PBEsol relaxation of the bulk, in our DFT code (1 atoms): 6 s on 16 vCPUs (AMD EPYC).", "PBEsol single point of the guest in the perfect crystal, in our DFT code (145 atoms): 57 s on one H200.", "PBEsol single point of the perfect supercell, in our DFT code (144 atoms): 35 s on one H200.", "RPBE relaxation of the bulk, in our DFT code (1 atoms): 6 s on 16 vCPUs (AMD EPYC).", "RPBE single point of the guest in the perfect crystal, in our DFT code (145 atoms): 77 s on one H200.", "RPBE single point of the perfect supercell, in our DFT code (144 atoms): 41 s on one H200.", "r²SCAN single point of the bicrystal with its guests, in our DFT code (251 atoms): 90 s on one H100.", "PBEsol single point of the bicrystal with its guests, in our DFT code (251 atoms): 46 s on one H100.", "PBEsol single points of the grains' perfect crystals, in our DFT code (1 atoms): 14 s on one H200.", "RPBE single point of the bicrystal with its guests, in our DFT code (251 atoms): 45 s on one H100.", "RPBE single points of the grains' perfect crystals, in our DFT code (1 atoms): 12 s on one H200.", "r²SCAN single point of the bicrystal, in our DFT code (249 atoms): 128 s on one H200.", "PBEsol single point of the bicrystal, in our DFT code (249 atoms): 43 s on one H200.", "RPBE single point of the bicrystal, in our DFT code (249 atoms): 45 s on one H200.", "r²SCAN transmission in our DFT code (379 atoms): 294 s on one H100.", "PBEsol transmission in our DFT code (379 atoms): 300 s on one H100.", "LAK transmission in our DFT code (379 atoms): 284 s on one H100.", "r²SCAN transmission in our DFT code (378 atoms): 236 s on one H200.", "PBEsol transmission in our DFT code (378 atoms): 226 s on one H200.", "LAK transmission in our DFT code (378 atoms): 264 s on one H200.", "r²SCAN relaxation of the boundary with its guests taken out again, in our DFT code (249 atoms): 416 s on 16 vCPUs (Intel Xeon 6975P-C)."]}